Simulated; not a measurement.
{"formula": "SrWON2", "space_group": "Pca2_1", "property": "Raman spectrum", "method": {"name": "harmonic modes at Γ, from force constants, Born charges and Raman tensors by perturbation theory in r²SCAN, with Placzek's formula for a powder's areas at 532 nm and 300 K, off resonance", "program": "The DFT code, with our own scripts for the modes, their symmetries and their areas", "known_error": "In our tests on 40 insulators, half of 110 measured Raman lines were met within 1.4%, and nine in ten within 7%; the line of largest area was the one that is measured strongest in 8 of 10 crystals (whose spectra we took from memory), and no efficiency was set against a measured one."}, "notes": ["Strongest means of largest area. Widths aren't calculated, and a narrow line may stand taller.", "Only a few kinds of bond are examined in naming a mode's motion, so it may also stretch others.", "Polar modes are given at their transverse frequencies, with only the Raman area that is scattered within about 15 cm⁻¹ of those. Their longitudinal and oblique waves scatter at other frequencies, and are left out of the lines, the total and the shares.", "Stability away from Γ wasn't calculated.", "The values leave out spin–orbit coupling.", "The remaining notes are on the crystal's structure and ground state.", "The gap in r²SCAN is typically 20 to 30% too narrow, by our tests."], "caution": "Some of these results are doubtful; see the notes after them.", "structure": {"cell": {"a": 5.558, "b": 5.577, "c": 8.393}, "sites": [["Sr", "4a", 0.2424, 0.2456, 0], ["W", "4a", 0.2363, 0.7381, 0.2396], ["O", "4a", 0.0441, 0.032, 0.2762], ["N", "4a", 0.0088, 0.4811, 0.7685], ["N", "4a", 0.2477, 0.7599, 0.0267]], "relaxed_in": "r²SCAN", "starting_structure": "a calculated one from the Open Quantum Materials Database"}, "values": {"lines_allowed_by_symmetry": 57, "strongest_line_cm-1": 271, "strongest_line_percent_of_area": 33, "strongest_line_efficiency_1e-9_per_cm_per_sr": 26000, "total_efficiency_1e-9_per_cm_per_sr": 78000, "lines": [{"frequency_cm-1": 73, "symmetry": "B1", "area_percent_of_strongest": 1, "kinetic_energy_and_motion": "O 41%, N 37%, Sr 19%"}, {"frequency_cm-1": 86, "symmetry": "A1", "area_percent_of_strongest": 19, "kinetic_energy_and_motion": "W 36%, O 25%, Sr 23%"}, {"frequency_cm-1": 88, "symmetry": "B2", "area_percent_of_strongest": 7, "kinetic_energy_and_motion": "N 41%, Sr 26%, O 24%"}, {"frequency_cm-1": 94, "symmetry": "A2", "area_percent_of_strongest": 2, "kinetic_energy_and_motion": "W 81%"}, {"frequency_cm-1": 95, "symmetry": "A1", "area_percent_of_strongest": 10, "kinetic_energy_and_motion": "W 63%, Sr 18%, O 16%"}, {"frequency_cm-1": 114, "symmetry": "A2", "area_percent_of_strongest": "<1", "kinetic_energy_and_motion": "Sr 95%"}, {"frequency_cm-1": 114, "symmetry": "A1", "area_percent_of_strongest": 2, "kinetic_energy_and_motion": "Sr 91%"}, {"frequency_cm-1": 115, "symmetry": "B2", "area_percent_of_strongest": "<1", "kinetic_energy_and_motion": "Sr 97%"}, {"frequency_cm-1": 117, "symmetry": "B1", "area_percent_of_strongest": 2, "kinetic_energy_and_motion": "O 29%, Sr 27%, W 25%"}, {"frequency_cm-1": 124, "symmetry": "A1", "area_percent_of_strongest": 10, "kinetic_energy_and_motion": "Sr 74%, W 20%"}, {"frequency_cm-1": 127, "symmetry": "A2", "area_percent_of_strongest": "<1", "kinetic_energy_and_motion": "Sr 75%, W 22%"}, {"frequency_cm-1": 131, "symmetry": "A2", "area_percent_of_strongest": "<1", "kinetic_energy_and_motion": "Sr 92%"}, {"frequency_cm-1": 139, "symmetry": "B1", "area_percent_of_strongest": "<1", "kinetic_energy_and_motion": "W 63%, Sr 23%"}, {"frequency_cm-1": 145, "symmetry": "B2", "area_percent_of_strongest": "<1", "kinetic_energy_and_motion": "Sr 62%, W 17%, N 16%"}, {"frequency_cm-1": 152, "symmetry": "B1", "area_percent_of_strongest": "<1", "kinetic_energy_and_motion": "Sr 64%, W 15%"}, {"frequency_cm-1": 155, "symmetry": "B2", "area_percent_of_strongest": "<1", "kinetic_energy_and_motion": "Sr 78%, W 18%"}, {"frequency_cm-1": 156, "symmetry": "B1", "area_percent_of_strongest": "<1", "kinetic_energy_and_motion": "Sr 75%, W 16%"}, {"frequency_cm-1": 167, "symmetry": "A2", "area_percent_of_strongest": "<1", "kinetic_energy_and_motion": "W 86%"}, {"frequency_cm-1": 170, "symmetry": "B2", "area_percent_of_strongest": "<1", "kinetic_energy_and_motion": "W 81%"}, {"frequency_cm-1": 179, "symmetry": "B1", "area_percent_of_strongest": "<1", "kinetic_energy_and_motion": "Sr 59%, N 17%, O 16%"}, {"frequency_cm-1": 182, "symmetry": "A1", "area_percent_of_strongest": 5, "kinetic_energy_and_motion": "Sr 39%, O 34%, W 15%"}, {"frequency_cm-1": 214, "symmetry": "A1", "area_percent_of_strongest": "<1", "kinetic_energy_and_motion": "W 57%, Sr 24%"}, {"frequency_cm-1": 225, "symmetry": "A2", "area_percent_of_strongest": "<1", "kinetic_energy_and_motion": "W 61%, N 21%, Sr 18%"}, {"frequency_cm-1": 237, "symmetry": "B1", "area_percent_of_strongest": "<1", "kinetic_energy_and_motion": "W 73%, N 25%"}, {"frequency_cm-1": 260, "symmetry": "B2", "area_percent_of_strongest": "<1", "kinetic_energy_and_motion": "W 86%"}, {"frequency_cm-1": 260, "symmetry": "B1", "area_percent_of_strongest": 4, "kinetic_energy_and_motion": "N 45%, O 34%, W 20%"}, {"frequency_cm-1": 266, "symmetry": "A2", "area_percent_of_strongest": 7, "kinetic_energy_and_motion": "O 76%, N 16%"}, {"frequency_cm-1": 271, "symmetry": "A1", "area_percent_of_strongest": 100, "kinetic_energy_and_motion": "N 66%, O 24%"}, {"frequency_cm-1": 282, "symmetry": "B2", "area_percent_of_strongest": 3, "kinetic_energy_and_motion": "O 53%, N 34%"}, {"frequency_cm-1": 311, "symmetry": "B2", "area_percent_of_strongest": 2, "kinetic_energy_and_motion": "N 72%, O 21%"}, {"frequency_cm-1": 328, "symmetry": "B1", "area_percent_of_strongest": 3, "kinetic_energy_and_motion": "N 85%"}, {"frequency_cm-1": 335, "symmetry": "A1", "area_percent_of_strongest": 3, "kinetic_energy_and_motion": "O 79%"}, {"frequency_cm-1": 342, "symmetry": "A2", "area_percent_of_strongest": 1, "kinetic_energy_and_motion": "O 60%, N 36%"}, {"frequency_cm-1": 356, "symmetry": "A2", "area_percent_of_strongest": "<1", "kinetic_energy_and_motion": "N 75%"}, {"frequency_cm-1": 371, "symmetry": "A1", "area_percent_of_strongest": 2, "kinetic_energy_and_motion": "N 95%"}, {"frequency_cm-1": 374, "symmetry": "B2", "area_percent_of_strongest": "<1", "kinetic_energy_and_motion": "O 57%, N 42%"}, {"frequency_cm-1": 395, "symmetry": "A1", "area_percent_of_strongest": 4, "kinetic_energy_and_motion": "N 75%"}, {"frequency_cm-1": 400, "symmetry": "A2", "area_percent_of_strongest": "<1", "kinetic_energy_and_motion": "N 83%, O 16%"}, {"frequency_cm-1": 423, "symmetry": "A2", "area_percent_of_strongest": 1, "kinetic_energy_and_motion": "N 89%"}, {"frequency_cm-1": 433, "symmetry": "A1", "area_percent_of_strongest": "<1", "kinetic_energy_and_motion": "N 93%"}, {"frequency_cm-1": 461, "symmetry": "B1", "area_percent_of_strongest": "<1", "kinetic_energy_and_motion": "O 59%, N 34%"}, {"frequency_cm-1": 473, "symmetry": "A2", "area_percent_of_strongest": 3, "kinetic_energy_and_motion": "O 56%, N 43%"}, {"frequency_cm-1": 488, "symmetry": "B2", "area_percent_of_strongest": "<1", "kinetic_energy_and_motion": "N 84%, O 16%"}, {"frequency_cm-1": 495, "symmetry": "B2", "area_percent_of_strongest": "<1", "kinetic_energy_and_motion": "N 57%, O 43%"}, {"frequency_cm-1": 506, "symmetry": "B1", "area_percent_of_strongest": "<1", "kinetic_energy_and_motion": "N 96%"}, {"frequency_cm-1": 533, "symmetry": "A1", "area_percent_of_strongest": 2, "kinetic_energy_and_motion": "O 87%"}, {"frequency_cm-1": 560, "symmetry": "B1", "area_percent_of_strongest": "<1", "kinetic_energy_and_motion": "O 80%, N 17%"}, {"frequency_cm-1": 565, "symmetry": "A2", "area_percent_of_strongest": "<1", "kinetic_energy_and_motion": "O 57%, N 42%"}, {"frequency_cm-1": 586, "symmetry": "B2", "area_percent_of_strongest": "<1", "kinetic_energy_and_motion": "O 52%, N 47%"}, {"frequency_cm-1": 733, "symmetry": "A1", "area_percent_of_strongest": 83, "kinetic_energy_and_motion": "N 94%; stretches W–N"}, {"frequency_cm-1": 772, "symmetry": "B1", "area_percent_of_strongest": 4, "kinetic_energy_and_motion": "N 96%; stretches W–N"}, {"frequency_cm-1": 793, "symmetry": "B2", "area_percent_of_strongest": 3, "kinetic_energy_and_motion": "N 92%; stretches W–N"}, {"frequency_cm-1": 825, "symmetry": "A2", "area_percent_of_strongest": 2, "kinetic_energy_and_motion": "N 89%; stretches W–N"}, {"frequency_cm-1": 830, "symmetry": "A1", "area_percent_of_strongest": 12, "kinetic_energy_and_motion": "N 95%; stretches W–N"}, {"frequency_cm-1": 990, "symmetry": "B1", "area_percent_of_strongest": "<1", "kinetic_energy_and_motion": "N 96%; stretches W–N"}, {"frequency_cm-1": 1007, "symmetry": "B2", "area_percent_of_strongest": "<1", "kinetic_energy_and_motion": "N 89%; stretches W–N"}, {"frequency_cm-1": 1039, "symmetry": "A2", "area_percent_of_strongest": "<1", "kinetic_energy_and_motion": "N 92%; stretches W–N"}], "optical_modes_by_where_symmetry_allows_them": {"Raman": "15A2", "Raman and infrared": "14A1 + 14B1 + 14B2"}, "mean_electronic_permittivity": 7.63}, "ground_state": {"method": "r²SCAN", "program": "dft", "energy_above_hull_meV_per_atom": 6, "magnetic_order": "none"}, "notes_on_the_results": {"notes": ["The line at 733 cm⁻¹ is 83% as strong as the strongest, so a small error could make them change places.", "In the vibration at 271 cm⁻¹, with the largest move of an atom taken as 0.1 Å, the first-order changes of length include −0.02 to +0.03 Å for W–N (1.79 to 2.03 Å long, and changing most at 2.03), −0.04 to +0.05 Å for W–O (1.98 to 2.16 Å long), −0.03 to +0.04 Å for Sr–O (2.52 to 2.91 Å long, and changing most at 2.91) and −0.08 to +0.08 Å for Sr–N (2.68 to 3.06 Å long, and changing most at 2.88).", "For the three strongest lines, the sites with at least 15% of the kinetic energy are: N1 (66%) and O (24%) in the A1 line at 271 cm⁻¹; N1 (83%) in the A1 line at 733 cm⁻¹; W (36%), O (25%), Sr (23%) and N1 (16%) in the A1 line at 86 cm⁻¹. An element's sites are numbered in the structure's order.", "With a least direct gap of only 1.34 eV in r²SCAN, the Raman strengths are rough, and in our test a gap of 1.2 eV gave ZnO the wrong strongest line. They grow fast as a gap narrows, so any error in the gap shows in them, and a laser of 2.33 eV that is near the real gap, or above it, gives other strengths, by resonance.", "The remaining notes are on the crystal's structure and ground state.", "The crystal lies 6 meV per atom above another structure of this formula, one from OQMD in space group P1."]}, "run_times": {"this_property": ["r²SCAN DFPT Γ-point phonons, permittivity and Born charges with their ground state (20 atoms, 90 k-points, further k-points of its own for the field's response): 2.6 min on 16 vCPUs (Intel Xeon).", "r²SCAN DFPT Raman tensors and χ⁽²⁾ with their ground state (20 atoms, 48 k-points, 320-point k-mesh for the density and further k-points of its own for the field's response): 17 min on 16 vCPUs (Intel Xeon).", "Together these used 5.3 vCPU-hours."]}}